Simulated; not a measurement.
{"formula": "CoIr3", "space_group": "P4/mmm", "property": "magnetic moments under pressure", "method": {"name": "r²SCAN, from cells of slightly less and more volume with the shape and atoms relaxed, at 0 K", "program": "dft", "known_error": "In our tests of r²SCAN on three strongly magnetic metals, the net moment's fall with pressure was within 12% of the measured one in two of them, but three times too small in YFe₂, and in 29 crystals whose d ln m/d ln V was 1 or more, another meta-GGA found no magnetic order in half, and typically differed by a factor of two in the rest."}, "notes": ["The values leave out spin–orbit coupling.", "The remaining notes are on the crystal's structure and ground state.", "r²SCAN puts the magnetic metals Cr, Fe and Co too low in energy beside many of their compounds, so one that has been made can seem unstable, most of all where that element is among its competing phases.", "r²SCAN can give a metal moments that are too large, or that the real one lacks, and can choose the wrong order."], "caution": "The crystal's structure or ground state is in some doubt; see the notes after the results.", "values": {"log_moment_slope_with_log_volume": 1.37, "hydrostatic_bulk_modulus_GPa": 318}, "structure": {"cell": {"a": 2.698, "c": 7.382}, "sites": [["Co", "1a", 0, 0, 0], ["Ir", "1b", 0, 0, 0.5], ["Ir", "2h", 0.5, 0.5, 0.2401]], "relaxed_in": "r²SCAN", "starting_structure": "a calculated one from the Alexandria database"}, "ground_state": {"method": "r²SCAN", "program": "dft", "energy_above_hull_meV_per_atom": 30, "magnetic_order": "ferromagnetic"}, "notes_on_the_results": {"notes": ["With 2% less and more volume (steps of 0.02 in ln V), and the shape and atoms relaxed, in the same magnetic order, the pressure changes by +6.69 and −6.04 GPa, which is a bulk modulus of 318 GPa. Each 1% of volume changes a by 0.30% and c by 0.40%.", "The integral of the spin density's size, which is 0.67 μB per atom, changes by −2.91% when squeezed and by +2.56% when stretched, so d ln m/d ln V is 1.37. The net moment changes by −0.048 and +0.041 μB per formula unit.", "The remaining notes are on the crystal's structure and ground state.", "Another structure of this formula, one built by analogy with a form of NiIr₃, in space group I4/mmm, lies 27 meV per atom below the crystal."]}, "run_times": {"this_property": ["r²SCAN relaxation in a fixed cell, 7 runs (4 atoms, 3,888 k-points, spin-polarised): from 10 s (1 step) to 23 s (3 steps) on 16 vCPUs (AMD EPYC), summing to 1.9 min."]}}